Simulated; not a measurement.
{"formula": "Sr2PbCl6", "space_group": "P4_2/mnm", "property": "refractive index and optical absorption", "method": {"name": "r²SCAN with spin–orbit coupling, by independent particles, with the shift that would give HSE06's gap without the coupling, and without excitons, local fields or phonons", "program": "dft", "known_error": "In our tests it missed 15 measured gaps of compounds of Tl, Pb or Bi by 0.4 eV on average, mostly too low, and eight refractive indices were 4% too high."}, "notes": ["Each transition is smeared by 0.1 eV, which limits how well an onset is placed.", "In our tests on five halides of Tl or Pb, HSE06's gap with the coupling was 0.4 to 1.0 eV narrower than the measured one.", "The remaining notes are on the crystal's structure and ground state.", "Without spin–orbit coupling, the gap in r²SCAN+rVV10 of a halide of Tl or Pb is typically about 10% too narrow.", "With spin–orbit coupling a gap in r²SCAN+rVV10 is usually too narrow, so it needn't be nearer the real one than the gap without."], "values": {"refractive_index_at_long_wavelengths": 1.75, "electronic_permittivity": 3.05, "refractive_index_at_589_nm": 1.79, "refractive_index_at_589_nm_by_polarisation": {"across c": 1.77, "along c": 1.82}, "birefringence_at_long_wavelengths": 0.044, "birefringence_at_589_nm": 0.047, "abbe_number": 26, "onset_of_direct_absorption_at_1_per_μm_eV": 4.63, "onset_above_band_gap_eV": 0.0, "onset_of_direct_absorption_at_10_per_μm_eV": 4.63, "direct_absorption_at_589_nm_per_μm": 0, "efficiency_of_an_ideal_solar_cell_0.5_μm_thick_by_direct_absorption_percent": 0.0}, "structure": {"cell": {"a": 6.668, "c": 13.355}, "sites": [["Sr", "4e", 0, 0, 0.3332], ["Pb", "2a", 0, 0, 0], ["Cl", "4f", 0.3049, 0.3049, 0], ["Cl", "8j", 0.3046, 0.3046, 0.333]], "relaxed_in": "r²SCAN+rVV10", "starting_structure": "a calculated one from the Alexandria database"}, "ground_state": {"method": "r²SCAN+rVV10", "program": "dft", "energy_above_hull_meV_per_atom": 82, "magnetic_order": "none"}, "notes_on_the_results": {"notes": ["Every transition is moved up by 0.56 eV, which without the coupling would make the least direct gap 5.58 eV, as in HSE06. The coupling narrows r²SCAN's least direct gap by 0.95 eV, to 4.07 eV, which the shift makes 4.63 eV. It narrows r²SCAN's band gap by 0.95 eV, and the same change turns the 5.58 eV in HSE06 into 4.63 eV.", "All polarisations reach 1 per μm together, at 4.63 eV.", "Up to 12 eV, the mean ε₂, smoothed by 0.1 eV, has 5 peaks, of which the lowest in energy and the most prominent are 2.2 at 4.8 eV, 3.9 at 6.3 eV, 3.4 at 7.6 eV and 3.5 at 11.1 eV.", "Without the coupling, by the same functional and shift, absorption would reach 1 per μm at 5.58 eV, which is at its band gap of 5.58 eV; the spread between polarisations would be 0.14 eV; the index at 589 nm would be 1.77; the Abbe number would be 30.3; a film's efficiency would be 0.0%."]}, "run_times": {"this_property": ["r²SCAN single point, 2 runs (18 atoms): 15 s (16 k-points) and 32 s (64 k-points) on 4 vCPUs (Intel Xeon).", "r²SCAN single point with band energies (18 atoms, 16 k-points, bands at 30 k-points): 32 s on 16 vCPUs (Intel Xeon).", "r²SCAN single point with band energies, 3 runs (18 atoms, 16 k-points): from 20 s (bands at 10 k-points) to 29 s (bands at 19 k-points) on 4 vCPUs (Intel Xeon), summing to 70 s.", "HSE06 single point with band energies (18 atoms, 8 k-points, bands at 6 k-points): 30 s on 16 vCPUs (Intel Xeon).", "r²SCAN+SOC single point with band energies (18 atoms, 16 k-points, with a search for the band edges over many further k-points): 21 s on 16 vCPUs (Intel Xeon).", "r²SCAN+SOC single point with independent-particle optics (18 atoms, 75 k-points, 2,025-point k-mesh for the optics, 396 bands): 33 min on 16 vCPUs (Intel Xeon).", "r²SCAN single point with independent-particle optics (18 atoms, 75 k-points, 2,025-point k-mesh for the optics, 198 bands): 97 s on 16 vCPUs (Intel Xeon).", "r²SCAN single point with independent-particle optics (18 atoms, 36 k-points, 18-point k-mesh for the optics, 198 bands, k·p interpolation between the k-points): 2.9 min on 4 vCPUs (Intel Xeon).", "Together these used 10 vCPU-hours."]}}